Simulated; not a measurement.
{"formula": "Na3Cd2SbO6", "space_group": "C2/m", "property": "elastic stiffness", "method": {"name": "r²SCAN, from the stresses under strains of about 1% with the atoms relaxed, at 0 K", "program": "dft", "known_error": "In our tests of r²SCAN on semiconductors and insulators without moments, the bulk modulus was typically 6% from the measured one (167 crystals), and the shear modulus 4%, mostly too high (57)."}, "notes": ["The constants are the independent ones, in Voigt's notation, with x along a and y in the plane of a and b.", "The first three moduli are a polycrystal's, as Hill's means of Reuss's and Voigt's bounds, and they give the sound speeds and the Debye temperature. The hydrostatic bulk modulus is a single crystal's, in the limit of zero pressure. The minimum conductivity is Cahill's estimate of what vibrations alone would carry in the same solid fully disordered, at high temperature, and isn't the crystal's.", "An elastically stable crystal can still have unstable vibrations.", "The values leave out spin–orbit coupling.", "The remaining notes are on the crystal's structure and ground state.", "The gap of an oxide of Zn, Cd, In or tetravalent Sn in r²SCAN is often half the real one."], "structure": {"cell": {"a": 5.693, "b": 9.811, "c": 5.739, "beta": 109.93}, "sites": [["Na", "2a", 0, 0, 0], ["Na", "4g", 0, 0.3312, 0], ["Cd", "4h", 0, 0.1667, 0.5], ["Sb", "2d", 0, 0.5, 0.5], ["O", "4i", 0.2793, 0, 0.7095], ["O", "8j", 0.2183, 0.3532, 0.7171]], "relaxed_in": "r²SCAN", "starting_structure": "a calculated one, made by putting other elements into a structure from the Materials Project or the Crystallography Open Database and relaxing it with the learned potential PET-OMat"}, "values": {"bulk_modulus_GPa": 93.0, "shear_modulus_GPa": 49.9, "young_modulus_GPa": 127, "poisson_ratio": 0.27, "elastically_stable": true, "elastic_constants_GPa": {"C11": 200, "C12": 83.4, "C13": 40.8, "C22": 206, "C23": 34.9, "C33": 141, "C44": 33.1, "C55": 40.8, "C66": 59.7, "C15": 9.5, "C25": -5.9, "C35": -0.4, "C46": -6.8}, "density_g_per_cm3": 5.64, "hydrostatic_bulk_modulus_GPa": 89.9, "bulk_modulus_bounds_GPa": [89.9, 96.1], "shear_modulus_bounds_GPa": [47.3, 52.6], "universal_anisotropy_index": 0.63, "bulk_over_shear_modulus": 1.86, "young_moduli_along_x_y_z_GPa": [157, 167, 131], "linear_compressibilities_along_x_y_z_per_TPa": [2.69, 2.8, 5.62], "longitudinal_sound_speed_km_per_s": 5.32, "transverse_sound_speed_km_per_s": 2.98, "mean_sound_speed_km_per_s": 3.31, "debye_temperature_K": 424, "minimum_lattice_thermal_conductivity_W_per_m_K": 1.2}, "ground_state": {"method": "r²SCAN", "program": "dft", "energy_above_hull_meV_per_atom": 0, "magnetic_order": "none"}, "run_times": {"this_property": ["r²SCAN relaxation in a fixed cell for the elastic constants, 9 runs (12 atoms, 5×5×5 k-mesh): from 3 s (1 step) to 30 s (4 steps) on 16 vCPUs, summing to 2.0 min."]}}